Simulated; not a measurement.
{"material": "amorphous P₀.₉Al₀.₁O₂.₄ on GaN", "family": "amorphous insulators on GaN and silicon carbide", "design": {"channel": "GaN", "host": "P", "guest": "Al", "share": 0.1, "nitrogen": 0}, "what": "one cell of amorphous P₀.₉Al₀.₁O₂.₄", "formula": "Al3O77P29", "method": "Quenched from the melt with the learned potential PET-MAD, which also gave the vibrations, and relaxed with its cell in r²SCAN (our DFT code). The gap with vibrations is from one snapshot, so its difference from the gap at rest is noisy. A gap is at Γ. It passes over one filled level for every 20 anions, and up to as many empty ones that are spread over fewer than ten atoms. The optical permittivity is from r²SCAN in VASP.", "check_against_measurements": {"summary": "Barriers for holes were compared with 18 photoemission values from three groups, mostly of simple oxides on GaN. A change of insulator within one group's values was 0.63 eV off, against 1.03 eV for predicting no change, but among the metal oxides alone it was hardly better than predicting no change. Barriers for electrons failed the same check (1.6 eV off, no better than no change), and oxynitrides, the interface's own dipole and the other properties are unchecked.", "properties": {"barrier for holes": {"bar": "missed, with an error in a change of 0.63 eV, where 0.5 was allowed and predicting no change gives 1.03", "least_change_taken_as_resolved": "0.65 eV"}}, "failed": {"barrier for electrons": "an error in a change of 1.63 eV, against a bar of 0.50 and 1.60 for predicting no change"}}, "known_limit": "Against 12 measured cases on GaN and SiC, ten of this method's conduction edges were within about 0.8 eV, as often high as low. MgO's was about 3 eV too low, and that of an oxide of Al and Ti 1.5 eV too high. So a change in the barrier for electrons between insulators was no better than predicting none.", "caveats": ["By our own rule, a cell is partly crystallised if its cations' strongest Bragg peak is over half a perfect crystal's. Glassy ones have 0.15 to 0.4 of it, and some lie between.", "The hybrid's gaps of these glasses can miss those of real films by about 2 eV either way. Silica's is 9.9 eV against a measured 8.9 (Afanas'ev and Stesmans, 2000), and MgO's barriers on GaN are 2.3 eV for holes and 0.1 for electrons, against a measured 1.2 and 2.8 (Supardan and colleagues, 2019)."], "quench_ps": 13.8, "partly_crystallised": false, "density_g_cm3": 1.495, "optical_permittivity_zz": 1.785, "gap_ev": {"r2scan": 5.194, "hse06": 6.361, "dielectric_dependent_pbe0": 10.533, "dielectric_dependent_pbe0_with_vibrations": 9.537}, "cations": {"Al": {"anions_around": 5.333, "median_bond_angstrom": 1.861}, "P": {"anions_around": 4.0, "median_bond_angstrom": 1.56}}, "largest_force_left_ev_angstrom": 0.022, "structure_from_learned_potential": {"lattice_angstrom": [[13.541, 0.0, 0.0], [0.0, 13.541, 0.0], [0.0, 0.0, 13.541]], "sites_fractional": [["P", 0.7355, 0.2998, 0.8709], ["Al", 0.7872, 0.4929, 0.0832], ["P", 0.6931, 0.5818, 0.4886], ["O", 0.9924, 0.6412, 0.4916], ["P", 0.197, 0.7275, 0.2983], ["O", 0.5712, 0.5945, 0.2584], ["P", 0.1764, 0.3657, 0.4959], ["O", 0.3542, 0.6692, 0.8506], ["O", 0.3274, 0.8563, 0.8753], ["O", 0.7484, 0.5575, 0.1977], ["O", 0.974, 0.3617, 0.283], ["P", 0.6987, 0.6156, 0.277], ["O", 0.5626, 0.839, 0.9839], ["O", 0.3292, 0.2684, 0.3408], ["O", 0.9794, 0.2481, 0.4348], ["O", 0.7306, 0.3774, 0.116], ["O", 0.6402, 0.6737, 0.5038], ["O", 0.2916, 0.7487, 0.3654], ["Al", 0.1479, 0.6216, 0.9519], ["P", 0.4019, 0.4241, 0.7141], ["P", 0.2335, 0.314, 0.9533], ["P", 0.9849, 0.3485, 0.3985], ["O", 0.8648, 0.5585, 0.9959], ["O", 0.0296, 0.8243, 0.4465], ["O", 0.7689, 0.3926, 0.9176], ["O", 0.9143, 0.5519, 0.8103], ["O", 0.6307, 0.4872, 0.5325], ["P", 0.3195, 0.7626, 0.9247], ["P", 0.399, 0.7932, 0.3696], ["O", 0.2535, 0.6832, 0.6981], ["O", 0.5418, 0.6502, 0.9506], ["O", 0.3056, 0.6378, 0.5293], ["O", 0.9472, 0.294, 0.8478], ["O", 0.7089, 0.7214, 0.2889], ["O", 0.4435, 0.7381, 0.4614], ["O", 0.4551, 0.4026, 0.8161], ["O", 0.4653, 0.5603, 0.4973], ["O", 0.3549, 0.5344, 0.3423], ["P", 0.0217, 0.3937, 0.6567], ["O", 0.1625, 0.8066, 0.2365], ["P", 0.5161, 0.7468, 0.0078], ["P", 0.1793, 0.4527, 0.1137], ["O", 0.0987, 0.3928, 0.4148], ["O", 0.1092, 0.3541, 0.5954], ["O", 0.9727, 0.5523, 0.2849], ["O", 0.1941, 0.5769, 0.8366], ["P", 0.2099, 0.641, 0.5956], ["P", 0.6469, 0.3419, 0.1794], ["O", 0.0669, 0.4066, 0.7631], ["O", 0.9088, 0.1399, 0.7418], ["O", 0.4043, 0.5962, 0.173], ["O", 0.7956, 0.5663, 0.5315], ["P", 0.4947, 0.6587, 0.2103], ["O", 0.2222, 0.7262, 0.9684], ["O", 0.0095, 0.4479, 0.9367], ["O", 0.0912, 0.4514, 0.1827], ["O", 0.7129, 0.6605, 0.8678], ["O", 0.9205, 0.4288, 0.4439], ["O", 0.3971, 0.3256, 0.0838], ["O", 0.2699, 0.2142, 0.9615], ["O", 0.1283, 0.6765, 0.3761], ["O", 0.9728, 0.4847, 0.6217], ["P", 0.0348, 0.3637, 0.8676], ["O", 0.2079, 0.2539, 0.4845], ["O", 0.7906, 0.2922, 0.7595], ["P", 0.975, 0.4641, 0.223], ["P", 0.3169, 0.2283, 0.4394], ["P", 0.5179, 0.4612, 0.533], ["O", 0.3392, 0.3462, 0.6783], ["O", 0.2738, 0.4651, 0.1838], ["O", 0.7296, 0.2019, 0.9137], ["O", 0.2607, 0.4311, 0.4993], ["O", 0.4088, 0.8987, 0.3667], ["O", 0.5383, 0.7124, 0.1214], ["P", 0.6494, 0.598, 0.9259], ["P", 0.2846, 0.6103, 0.7829], ["P", 0.0616, 0.7246, 0.4651], ["O", 0.3985, 0.7413, 0.0107], ["O", 0.9466, 0.307, 0.664], ["O", 0.1898, 0.3521, 0.0659], ["O", 0.1474, 0.7271, 0.5525], ["O", 0.6582, 0.3154, 0.2821], ["O", 0.4925, 0.462, 0.6509], ["O", 0.0224, 0.6319, 0.9438], ["O", 0.7044, 0.5492, 0.3742], ["O", 0.4868, 0.3728, 0.4829], ["O", 0.2332, 0.6341, 0.2337], ["P", 0.4221, 0.6574, 0.5432], ["P", 0.9393, 0.5589, 0.9146], ["Al", 0.9188, 0.5372, 0.5126], ["O", 0.1799, 0.5409, 0.0469], ["O", 0.9084, 0.4486, 0.1369], ["O", 0.551, 0.4192, 0.1566], ["O", 0.4532, 0.7403, 0.2779], ["O", 0.3453, 0.5266, 0.7359], ["O", 0.1154, 0.2985, 0.9078], ["O", 0.6225, 0.3295, 0.82], ["P", 0.5021, 0.3425, 0.083], ["P", 0.8944, 0.2444, 0.7515], ["O", 0.3704, 0.1637, 0.5055], ["O", 0.5971, 0.5122, 0.8536], ["P", 0.3167, 0.5531, 0.2448], ["O", 0.1582, 0.5491, 0.6131], ["P", 0.5576, 0.4076, 0.868], ["O", 0.4509, 0.6838, 0.6424], ["O", 0.583, 0.2623, 0.1083], ["O", 0.2724, 0.4029, 0.9049], ["O", 0.6754, 0.5465, 0.0206], ["O", 0.5372, 0.3872, 0.9761]]}, "structure_after_r2scan": {"lattice_angstrom": [[12.933, -0.142, 0.362], [-0.142, 13.954, 0.162], [0.362, 0.162, 13.622]], "sites_fractional": [["P", 0.7493, 0.3045, 0.9342], ["Al", 0.7891, 0.4869, 0.0853], ["P", 0.6994, 0.5368, 0.4636], ["O", 0.9774, 0.6123, 0.4667], ["P", 0.2002, 0.7461, 0.306], ["O", 0.5896, 0.6277, 0.2309], ["P", 0.1382, 0.3655, 0.4718], ["O", 0.3584, 0.6916, 0.8324], ["O", 0.3212, 0.8692, 0.8663], ["O", 0.7749, 0.5803, 0.1823], ["O", 0.9838, 0.3293, 0.2696], ["P", 0.7178, 0.6212, 0.2683], ["O", 0.5703, 0.8298, 0.9282], ["O", 0.3797, 0.3423, 0.3295], ["O", 0.9375, 0.1802, 0.3754], ["O", 0.7164, 0.3987, 0.1644], ["O", 0.6518, 0.6193, 0.5093], ["O", 0.3039, 0.7668, 0.362], ["Al", 0.1343, 0.63, 0.9388], ["P", 0.4115, 0.4271, 0.7329], ["P", 0.2537, 0.3536, 0.9635], ["P", 0.9735, 0.2782, 0.3798], ["O", 0.8754, 0.5597, 0.0015], ["O", 0.0261, 0.7935, 0.4787], ["O", 0.7827, 0.3952, 0.9802], ["O", 0.88, 0.5288, 0.8116], ["O", 0.6188, 0.4411, 0.4956], ["P", 0.3147, 0.7745, 0.9102], ["P", 0.422, 0.7904, 0.3694], ["O", 0.2597, 0.6602, 0.6881], ["O", 0.5365, 0.6442, 0.9552], ["O", 0.3085, 0.6415, 0.513], ["O", 0.9895, 0.2861, 0.8555], ["O", 0.7423, 0.7131, 0.3092], ["O", 0.4653, 0.6989, 0.4254], ["O", 0.4799, 0.3901, 0.8185], ["O", 0.4532, 0.5325, 0.4895], ["O", 0.3386, 0.5525, 0.326], ["P", 0.0077, 0.3852, 0.6465], ["O", 0.1538, 0.828, 0.2622], ["P", 0.5178, 0.7518, 0.9818], ["P", 0.1642, 0.4804, 0.1127], ["O", 0.098, 0.283, 0.4076], ["O", 0.0942, 0.3354, 0.5833], ["O", 0.9381, 0.4979, 0.3184], ["O", 0.2081, 0.572, 0.8433], ["P", 0.22, 0.608, 0.5916], ["P", 0.6186, 0.3584, 0.213], ["O", 0.0611, 0.4174, 0.7429], ["O", 0.8935, 0.1448, 0.7807], ["O", 0.4151, 0.6245, 0.1622], ["O", 0.8035, 0.5007, 0.4836], ["P", 0.5089, 0.6893, 0.1904], ["O", 0.2125, 0.7312, 0.9535], ["O", 0.0125, 0.4559, 0.9209], ["O", 0.0912, 0.4681, 0.2053], ["O", 0.7222, 0.6593, 0.8804], ["O", 0.9239, 0.3517, 0.4466], ["O", 0.367, 0.3382, 0.1189], ["O", 0.2808, 0.2539, 0.9684], ["O", 0.1393, 0.6757, 0.3799], ["O", 0.9597, 0.4655, 0.5966], ["P", 0.0554, 0.3808, 0.8532], ["O", 0.2545, 0.3616, 0.4757], ["O", 0.8056, 0.3076, 0.823], ["P", 0.969, 0.4357, 0.2348], ["P", 0.356, 0.2988, 0.4262], ["P", 0.5048, 0.4406, 0.5305], ["O", 0.3275, 0.3632, 0.7126], ["O", 0.2717, 0.5097, 0.1556], ["O", 0.7489, 0.2102, 0.98], ["O", 0.0949, 0.4595, 0.443], ["O", 0.4505, 0.883, 0.4034], ["O", 0.5452, 0.748, 0.0979], ["P", 0.6512, 0.596, 0.9371], ["P", 0.2997, 0.6112, 0.7825], ["P", 0.0525, 0.694, 0.4713], ["O", 0.3946, 0.7518, 0.9944], ["O", 0.9316, 0.3021, 0.6835], ["O", 0.1728, 0.3843, 0.0622], ["O", 0.1267, 0.666, 0.5646], ["O", 0.6138, 0.3224, 0.3135], ["O", 0.5001, 0.4483, 0.6473], ["O", 0.0132, 0.6354, 0.8946], ["O", 0.6901, 0.535, 0.3459], ["O", 0.4449, 0.3533, 0.5057], ["O", 0.2392, 0.6713, 0.2218], ["P", 0.4313, 0.6398, 0.5217], ["P", 0.9283, 0.5553, 0.9013], ["Al", 0.9429, 0.4853, 0.4564], ["O", 0.1338, 0.5628, 0.049], ["O", 0.9138, 0.4408, 0.1426], ["O", 0.5246, 0.4354, 0.1838], ["O", 0.4678, 0.7676, 0.2599], ["O", 0.3839, 0.5356, 0.7593], ["O", 0.1622, 0.3547, 0.8784], ["O", 0.6325, 0.3266, 0.8899], ["P", 0.4759, 0.3613, 0.1124], ["P", 0.8996, 0.2471, 0.7865], ["O", 0.3459, 0.2011, 0.4638], ["O", 0.6068, 0.5077, 0.8682], ["P", 0.3147, 0.5844, 0.2286], ["O", 0.2119, 0.5054, 0.6118], ["P", 0.5586, 0.4095, 0.8988], ["O", 0.465, 0.6676, 0.6162], ["O", 0.5631, 0.2868, 0.1312], ["O", 0.3153, 0.442, 0.9408], ["O", 0.6699, 0.5456, 0.0326], ["O", 0.5072, 0.4107, 0.0016]]}, "run_times": ["r²SCAN and HSE06 on the channel's crystal in our DFT code (4 atoms): 11 s on 16 vCPUs (Intel Xeon).", "melt, quench and vibrations of the glass with PET-MAD, 6 runs (109 atoms): 1,980 to 2,245 s each on 4 vCPUs (AMD EPYC).", "r²SCAN relaxation of the glass in our DFT code, 6 runs (109 atoms): 402 to 866 s each on 16 vCPUs (AMD EPYC, Intel Xeon).", "levels of the glass in our DFT code, once with HSE06 and twice with dielectric-dependent PBE0, 6 runs (109 atoms): 242 to 1,075 s each on 16 vCPUs (AMD EPYC, Intel Xeon).", "melt and quench of the insulator on the channel with PET-MAD, 10 runs (293 atoms): 911 to 1,901 s each on 16 vCPUs (AMD EPYC, Intel Xeon).", "r²SCAN relaxation of the stack in our DFT code, 10 runs (383 atoms): 719 to 1,563 s each on 16 vCPUs (AMD EPYC, Intel Xeon)."]}